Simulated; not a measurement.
{"formula": "BaLaRh2Sb2", "space_group": "P-3m1", "property": "electric field gradients and quadrupole couplings", "method": {"name": "r²SCAN+rVV10", "program": "dft", "known_error": "In our tests on 74 crystals, none a known magnet or with a U, 83 quadrupole couplings lay typically 10% from the measured ones, but small ones can be far off, and in four salts with nearly degenerate d orbitals Fe's Mössbauer splittings were mostly 1.6 to 3 times too large."}, "notes": ["Spin–orbit coupling is left out, which can move the gradients at and beside Sb. In our tests it moved some heavy elements' by next to nothing, and Bi's in Bi₂Se₃ by over half.", "The gradients are those of the magnetic state, whose order, uneven filling of the orbitals or slight distortion can give a site a gradient or an asymmetry that the structure's symmetry forbids."], "caution": "Some of these results are doubtful; see the notes after them.", "structure": {"cell": {"a": 4.492, "c": 9.211}, "sites": [["Ba", "1a", 0, 0, 0], ["La", "1b", 0, 0, 0.5], ["Rh", "2d", "1/3", "2/3", 0.2804], ["Sb", "2d", "1/3", "2/3", 0.7365]], "relaxed_in": "r²SCAN+rVV10", "starting_structure": "a calculated one from the Alexandria database"}, "values": {"sites": null}, "ground_state": {"method": "r²SCAN+rVV10", "program": "dft", "energy_above_hull_meV_per_atom": 95, "magnetic_order": "antiferromagnetic"}, "notes_on_the_results": {"notes": ["The gradients are for atoms at rest. Vzz is the tensor's principal value of largest size, in 10²¹ V/m², and η its asymmetry. C_Q is the size of eQVzz/h, for ¹²¹Sb, which has spin 5/2 and Q = −543 mb (Stone, IAEA, INDC(NDS)-0833, 2021). None is given as a value, since a gradient at Sb didn't settle.", "The gradient at Sb didn't settle, since its Vzz of about +1.59 changes by 0.48 on a coarser mesh of k-points.", "Vzz at other sites: Ba −8.17, La −5.10, Rh +6.81.", "At another element's site that isn't called unsure, a coarser mesh of k-points may change the gradient by up to a quarter, or by 0.04 × 10²¹ V/m² where it is small.", "The remaining notes are on the crystal's structure and ground state.", "DFT often gives a metal weak moments that the real one lacks, so this one's may not be real."]}, "run_times": {"this_property": ["r²SCAN+rVV10 single point with electric field gradients, 2 runs (12 atoms, spin-polarised): 29 s (784 k-points) and 30 s (288 k-points) on 16 vCPUs (AMD EPYC)."]}}